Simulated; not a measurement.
{"formula": "PdAu5Zn4", "space_group": "P4/mmm", "property": "Bader charges", "method": {"name": "r²SCAN, with Bader's analysis of the density", "program": "our DFT code", "known_error": "In our tests on over 100 crystals, our DFT code's and VASP's mean charges of an element differed by 0.01 e in the median, and by about 0.3 e at most, in perchlorates, where our DFT code's match a calculation with all the electrons."}, "notes": ["Sites are numbered by element in the order of the structure's list, and are given only where an element's atoms differ by 0.05 e or more.", "A Bader charge is not an oxidation state: in a salt it's usually smaller, and in an alloy it also counts how the atoms share the space.", "Our own script averages the atoms' charges, and gives any maximum of the density on a bond between two like atoms of a non-metal or metalloid to those atoms.", "Electrons between the atoms, as in an electride, count as an atom's unless the density has a maximum there.", "The values leave out spin–orbit coupling."], "structure": {"cell": {"a": 3.152, "c": 15.802}, "sites": [["Pd", "1a", 0, 0, 0], ["Au", "1d", 0.5, 0.5, 0.5], ["Au", "2h", 0.5, 0.5, 0.1076], ["Au", "2h", 0.5, 0.5, 0.3019], ["Zn", "2g", 0, 0, 0.1999], ["Zn", "2g", 0, 0, 0.4009]], "relaxed_in": "r²SCAN", "starting_structure": "a calculated one from the Alexandria database"}, "values": {"mean_charges_e": {"Pd": 0.02, "Au": -0.52, "Zn": 0.64}, "charges_of_unlike_sites_e": {"Au1": -0.63, "Au2": -0.37, "Au3": -0.61}, "mean_basin_volumes_Å3": {"Pd": 15.6, "Au": 19.4, "Zn": 11.1}}, "ground_state": {"method": "r²SCAN", "program": "our DFT code", "energy_above_hull_meV_per_atom": 56, "magnetic_order": "none"}, "run_times": {"this_property": ["Our DFT code, r²SCAN single point with Bader charges (10 atoms, 576 k-points): 56 s on 4 vCPUs (Intel Xeon)."]}}